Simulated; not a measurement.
{"formula": "BeSnP2", "space_group": "I-42d", "property": "vacancy", "of": {"defect": "Sn vacancy", "ends_as": "P on Sn's site beside a vacancy of P", "charge": 0}, "method": {"name": "r²SCAN supercell, relaxed in a fixed cell", "program": "dft", "known_error": "In 25 pure metals the vacancy's energy was 0.3 eV from the measured one on average and up to 1.1 eV off, and five vacancies other than O's in compounds with a gap were 0.2 to 1.1 eV too low; no alloy or metallic compound was checked, and of magnetic compounds only two oxides, whose O vacancies were 0.3 and 0.9 eV too high."}, "notes": ["It is in a supercell of 64 atoms that repeats every 10.8 Å.", "Only the neutral defect was calculated, though in a crystal with a gap a charged one may cost less.", "The values leave out spin–orbit coupling.", "The remaining notes are on the crystal's structure and ground state.", "The gap in r²SCAN is typically 20 to 30% too narrow, by our tests."], "caution": "Some of these results are doubtful; see the notes after them.", "values": {"formation_energy_with_its_atom_put_in_its_element_eV": 2.27, "element_as": "grey Sn (space group Fd-3m)", "change_of_net_moment_muB": 0.0}, "structure": {"cell": {"a": 5.408, "c": 10.874}, "sites": [["Be", "4a", 0, 0, 0], ["Sn", "4b", 0, 0, 0.5], ["P", "8d", 0.1986, 0.25, 0.125]], "relaxed_in": "r²SCAN", "starting_structure": "a calculated one from the Materials Project"}, "ground_state": {"method": "r²SCAN", "program": "dft", "energy_above_hull_meV_per_atom": 5, "magnetic_order": "none"}, "notes_on_the_results": {"notes": ["With no atom moved, it would take 5.03 eV in a run without spin, and perhaps far less with spin.", "Relaxing moves the nearest atoms: 4 P by 0.21 to 2.48 Å inwards. One P atom moves into the empty site and leaves its own, so the defect is an antisite beside a vacancy of P. The distances that shorten by 0.4 Å or more, to under 3.6 Å, are 1 P–P from 4.23 to 2.27 Å, 2 P–P from 4.04 to 2.28 Å and 1 P–P from 4.04 to 3.59 Å.", "The crystal's gap in r²SCAN is 1.21 eV, and the vacancy leaves no level deep in it, and no free electrons or holes.", "A learned potential (PET-OMat) gave DFT its first guess. It also pushed the atoms around this vacancy to look for other minima, and the lowest that it reached in that way led DFT to the form that counts. Such a search can miss a still lower one. Five further starting structures for DFT had a new bond or two between the vacancy's anions, or one anion moved into the empty site. Those gave no clearly lower form. Also relaxed: the same site from the undistorted crystal, 2.32 eV higher (its largest move is Sn's 0.09 Å); the same site from a starting structure with bonded anions, 2.49 eV higher (its largest move is P's 0.97 Å and its shortest new contact is P–P at 2.31 Å); the same site from a starting structure with bonded anions, 2.52 eV higher (its largest move is P's 1.25 Å and its shortest new contact is P–P at 2.33 Å); the same site from a starting structure with bonded anions, 3.20 eV higher.", "The crystal lies above a mixture that has elemental Sn, so Sn's chemical potential in it may be above the element's, which would raise the energy by as much."]}, "run_times": {"this_property": ["The learned potential PET-OMat, relaxations of a supercell with a vacancy (63 atoms, 1 defect position): 42 s on 16 vCPUs (AMD EPYC).", "r²SCAN relaxation in a fixed cell, 11 runs (9 k-points): from 17 s (63 atoms, 5 steps) to 78 s (63 atoms, 17 steps) on 16 vCPUs (AMD EPYC), summing to 7.1 min.", "r²SCAN single point, 20 runs (63 atoms): from 12 s (9 k-points) to 37 s (9 k-points, spin-polarised) on 16 vCPUs (AMD EPYC), summing to 10 min.", "r²SCAN single point, 2 runs (8 atoms): 6 s (128 k-points) and 6 s (72 k-points) on 4 vCPUs (AMD EPYC).", "Together these used 4.8 vCPU-hours.", "Its runs, timed or not, include those on the perfect crystal, but not any shared ones behind its element's energy."]}}